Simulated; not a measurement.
{"formula": "ScIrPdGa", "space_group": "I-4m2", "property": "plasma frequency and Fermi velocity", "method": {"name": "r²SCAN", "program": "The DFT code and BoltzTraP2 26.3.1", "known_error": "In our tests on 28 metals, its plasma frequencies missed the measured ones by 13% in the median and were mostly too high, most of all in the magnets Fe and FeSn, at 1.7 and 2.6 times the measured."}, "notes": ["BoltzTraP2 interpolated the bands from 725 irreducible k-points. The sums over the Fermi surface are at 300 K, without spin–orbit coupling. The plasma frequency is Drude's, unscreened. All electrons are taken to have one mean free path λ, which isn't calculated. Correlations that make electrons heavier are left out."], "values": {"plasma_frequency_eV": 5.15, "rms_fermi_velocity_1e5_m_per_s": 7.98, "resistivity_times_mean_free_path_1e-16_ohm_m2": 14.9, "lowest_plasma_frequency_eV": 2.6, "highest_plasma_frequency_eV": 8.13, "resistivity_times_mean_free_path_along_best_axis_1e-16_ohm_m2": 6.13, "resistivity_times_mean_free_path_along_worst_axis_1e-16_ohm_m2": 53.4}, "structure": {"cell": {"a": 4.188, "c": 7.033}, "sites": [["Sc", "2a", 0, 0, 0], ["Ir", "2c", 0, 0.5, 0.25], ["Pd", "2d", 0, 0.5, 0.75], ["Ga", "2b", 0, 0, 0.5]], "relaxed_in": "r²SCAN", "starting_structure": "a calculated one from the Alexandria database"}, "ground_state": {"method": "r²SCAN", "program": "dft", "energy_above_hull_meV_per_atom": 21, "magnetic_order": "none"}, "notes_on_the_results": {"notes": ["The plasma frequency is 2.60 eV in the ab plane and 8.13 along c, with a root mean square of 5.15. On their own k-mesh, these sums have 0.25 states per eV and atom at the Fermi level.", "The resistivity times λ is 53.4 × 10⁻¹⁶ Ω m² in the ab plane and 6.13 along c, with a harmonic mean of 14.9."]}, "run_times": {"this_property": ["r²SCAN single point with band energies, 5 runs (4 atoms, 800 k-points): from 9 s (bands at 114 k-points) to 25 s (bands at 725 k-points) on 4 vCPUs (AMD EPYC), summing to 84 s.", "BoltzTraP2, band interpolation and Boltzmann transport, 3 runs (4 atoms, 4 bands): from 8 s (114 irreducible k-points) to 10 s (725 irreducible k-points) on 4 vCPUs (AMD EPYC), summing to 26 s.", "Together these used 7.3 vCPU-minutes."]}}